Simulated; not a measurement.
{"formula": "Ba2Mg2Ag", "space_group": "C2/c", "property": "magnetic moments under pressure", "method": {"name": "r²SCAN, from cells of slightly less and more volume with the shape and atoms relaxed, at 0 K", "program": "dft", "known_error": "In our tests of r²SCAN on three strongly magnetic metals, the net moment's fall with pressure was within 12% of the measured one in two of them, but three times too small in YFe₂, and in 29 crystals whose d ln m/d ln V was 1 or more, another meta-GGA found no magnetic order in half, and typically differed by a factor of two in the rest."}, "caution": "The crystal's structure or ground state is in some doubt; see the notes after the results.", "values": {"log_moment_slope_with_log_volume": 1.12, "hydrostatic_bulk_modulus_GPa": 20.9}, "structure": {"cell": {"a": 12.447, "b": 7.495, "c": 8.038, "beta": 109.32}, "sites": [["Ba", "8f", 0.1647, 0.0814, 0.1395], ["Mg", "8f", 0.0848, 0.3856, 0.4555], ["Ag", "4e", 0, 0.693, 0.25]], "relaxed_in": "r²SCAN", "starting_structure": "a calculated one from the Alexandria database"}, "ground_state": {"method": "r²SCAN", "program": "dft", "energy_above_hull_meV_per_atom": 63, "magnetic_order": "ferromagnetic", "kind_of_order_is_decided_in_this_method": false}, "notes_on_the_results": {"notes": ["With 2% less and more volume (steps of 0.02 in ln V), and the shape and atoms relaxed, in the same magnetic order, the pressure changes by +0.43 and −0.40 GPa, which is a bulk modulus of 20.9 GPa. Each 1% of volume changes a by 0.30%, b by 0.33% and c by 0.36%, and the angles too.", "The integral of the spin density's size, which is 0.16 μB per atom, changes by −2.48% when squeezed and by +2.01% when stretched, so d ln m/d ln V is 1.12. The net moment changes by −0.009 and +0.002 μB per formula unit.", "The remaining notes are on the crystal's structure and ground state.", "The magnetic order is undecided, since a rougher run with opposed spins, which are slight within the atomic spheres, ended near or below parallel spins and wasn't followed up. DFT often gives a metal weak moments that the real one lacks, so this one's may not be real."]}, "run_times": {"this_property": ["r²SCAN relaxation in a fixed cell, 9 runs (10 atoms, 288 k-points, spin-polarised): from 46 s (2 steps) to 2.0 min (3 steps) on 16 vCPUs (AMD EPYC), summing to 12 min."]}}